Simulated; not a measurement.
{"formula": "GaAsO3", "space_group": "Pcca", "property": "spin–orbit splittings at the band edges", "method": {"name": "r²SCAN with spin–orbit coupling", "program": "dft", "known_error": "In our tests on 11 semiconductors with no atom heavier than tellurium, r²SCAN's split-off energies were typically 5% under the measured ones (in Carrier and Wei, arXiv:cond-mat/0403409), while its gaps are usually too narrow, and its spin splittings have had only one test against measurement (Sakano et al., arXiv:1205.3005)."}, "notes": ["The bands, and so the gap, were made self-consistent with spin–orbit coupling, with no atom moved.", "The crystal has an inversion, which with time reversal keeps every level twofold, so no band's spins are split.", "Coordinates of k are in the reciprocal axes of the conventional cell.", "The remaining notes are on the crystal's structure and ground state.", "The gap in r²SCAN is typically 20 to 30% too narrow, by our tests."], "values": {"r²SCAN_gap_without_the_coupling_eV": 2.37, "r²SCAN_gap_with_the_coupling_eV": 2.36, "valence_top_at": "zone-boundary point k = (0, 0.5, 0)", "conduction_bottom_at": "zone-boundary point k = (0, 0.5, 0)", "valence_spin_splitting_meV": 0, "valence_spin_splitting_coefficient_α_eV_Å": 0, "conduction_spin_splitting_meV": 0, "conduction_spin_splitting_coefficient_α_eV_Å": 0}, "structure": {"cell": {"a": 5.232, "b": 4.862, "c": 9.943}, "sites": [["Ga", "4d", 0.25, 0, 0.1479], ["As", "4e", 0.25, 0.5, 0.4184], ["O", "4c", 0, 0.1463, 0.25], ["O", "8f", 0.0933, 0.2779, 0.5422]], "relaxed_in": "r²SCAN", "starting_structure": "a guess, made by putting other elements into another crystal's structure, and relaxing or resizing it with learned potentials"}, "ground_state": {"method": "r²SCAN", "program": "dft", "energy_above_hull_meV_per_atom": 128, "magnetic_order": "none"}, "notes_on_the_results": {"notes": ["Without the coupling, neither edge is a threefold level that lies clear of the other bands, so no split-off energy is given."]}, "run_times": {"this_property": ["r²SCAN+SOC single point with band energies (20 atoms, 48 k-points, with a search for the band edges over many further k-points): 15 s on 16 vCPUs (AMD EPYC)."]}}